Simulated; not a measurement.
{"property": "XPS core-level shifts at a defect", "host": "rutile SnO₂", "formula": "SnO2", "space_group": "P4_2/mnm", "defect": "Ga on a site of Sn", "symbol": "Ga_Sn(-1)", "charge": -1, "series": ["Core-level shifts of the host's atoms around a guest on a site of Sn in rutile SnO₂"], "method": "Every value is calculated by DFT, and not measured, in the plane-wave PAW program VASP 6.6.1. The cell has 120 sites, on a lattice from r²SCAN in our DFT code, with one mean-value k-point, a cutoff of 410 eV, a finer grid for the density than usual and the PAW files Ga_d_GW, O and Sn_d. The start is the lowest state of this charge in an earlier search of many sites, shapes and spins, in r²SCAN and HSE06. Its relaxation is in the meta-GGA r²SCAN, as a closed shell. That state's bonds, charges and core levels are used to choose at most three atoms, within 5.5 Å of the defect. On that structure, r²SCAN, the screened hybrid HSE06 and the GGA PBEsol give each one's binding energy as the difference of two total energies (ΔSCF), without and with a whole core hole. Its electron leaves the cell, the valence electrons relax, and the atoms and the other core electrons are held. The hole has no spin, and there is no spin–orbit coupling. Such an energy holds a constant of the PAW file, so only its shift is given, from a reference in the same supercell. Our own code aligns each cell with the perfect one by its far atoms' core levels, and takes out the potential of a charged defect's images, as Kumagai and Oba's point charges (Phys. Rev. B 89, 195205) in the crystal's calculated static permittivity. Bader charges are from critic2, with the smooth valence density summed in the whole density's basins, so they can differ from all-electron ones. The warm-ups start from neutral atoms' density, which in a charged cell draws a harmless warning from VASP's mixer (BRMIX).", "definitions": "A positive shift is to a higher binding energy. It's that between two peaks of one sample, with one Fermi level, in the limit of few defects. A defect that moves the Fermi level also moves all the peaks together, which isn't counted. A charged defect's own potential is counted, with no screening by free carriers or by a nearby defect of the other sign. The initial-state part is from the Kohn–Sham core level in the ground state, and the screening part is the rest, which is negative where the electrons screen the hole better than at the reference. The final state is the one that an SCF with a closed shell reached, and there are no satellites, widths or intensities. Few atoms lie beside a dilute defect, so a shift doesn't show that its peak could be seen. A small v is a vacancy.", "lab_check": "This method missed its lab check, whose mark was a mean miss of 25%. On 36 shifts of a host's atom with one or two known bonds changed, r²SCAN's mean miss was 0.63 eV, or 56% of the measured shifts' mean size (59% in HSE06 and 52% in PBEsol). Of the 34 that were measured at 0.3 eV or more, it gave 33 the right sign and 1 almost no shift, but it gave the smaller shift of Si–H in silicon the wrong sign. All are lines of O, C, Si, Ge or As, so no metal's line was checked, and none was measured at a lone defect in a bulk crystal. They are of the same bond at a surface, at an interface or in a film, where its strain, screening and charge differ. Our shift was too large in 13 of the 14 where our defect was charged (mostly O–H), and too small in 15 of the 22 where it was neutral. On 6 shifts between two forms of a guest, mostly in heavily doped or implanted samples, r²SCAN's mean miss was 2.55 eV (89%), with every sign right. Most of that miss is from two shifts in SiO₂ between forms of opposite charge, which it made about 2.5 times too large.", "known_error": "In our tests in r²SCAN, a cell about twice as large moved 35 shifts at 16 charged defects by a mean 0.02 eV (1.5% of their mean size) and at most 0.08, and 12 shifts at 6 neutral ones by a mean 0.04 eV (6%) and at most 0.15, at a deep defect in silicon. A cutoff of 600 eV with harder PAW files for the light elements moved 20 shifts by a mean 0.01 eV (0.7%). Like atoms' core levels in the perfect cells differ by up to 0.04 eV, and mostly by under 0.01, so a shift of under 0.1 eV means little. Searching 61 defects again, with three times the random moves, found a lower state at 7 of their 183 stable charges (4%).", "notes": ["Ga's own line isn't given, as this defect is the reference for Ga's other forms in this crystal."], "lines": [{"line": "O 1s", "atom": "O4", "which": "the O whose bonds the defect changes most, or one of several such, which is on or near a site of its own, 2.0 Å from the nearest part of the defect", "neighbours_in_r²SCAN": "1 Ga at 2.01 Å and 2 Sn at 2.03 to 2.05 Å", "Bader_charge_in_r²SCAN_e": -1.29, "against": "the line of O in the perfect crystal", "shift_eV": {"r²SCAN": -0.76, "HSE06": -0.77, "PBEsol": -0.7}, "agreement_between_methods": "The three methods agree on the sign. They span 0.07 eV, or 9% of their mean size.", "parts_in_r²SCAN_eV": {"initial_state": -0.74, "screening": -0.02}, "alignment_and_images_included_in_r²SCAN_eV": -0.42, "reference_sites_in_r²SCAN": [{"neighbours": "3 Sn at 2.06 to 2.07 Å", "Bader_charge_e": -1.29}]}, {"line": "Sn 3d", "atom": "Sn8", "which": "of the Sn at and around the defect, the one with the largest initial-state shift, which is on or near a site of its own, 3.1 Å from the nearest part of the defect", "neighbours_in_r²SCAN": "6 O at 2.05 to 2.09 Å", "Bader_charge_in_r²SCAN_e": 2.57, "against": "the line of Sn in the perfect crystal", "shift_eV": {"r²SCAN": -0.44, "HSE06": -0.45, "PBEsol": -0.42}, "agreement_between_methods": "The three methods agree on the sign. They span 0.03 eV, or 7% of their mean size.", "parts_in_r²SCAN_eV": {"initial_state": -0.44, "screening": 0.0}, "alignment_and_images_included_in_r²SCAN_eV": -0.4, "reference_sites_in_r²SCAN": [{"neighbours": "6 O at 2.06 to 2.07 Å", "Bader_charge_e": 2.58}]}], "structure_in_r²SCAN": {"shape": "One Ga lies on a 6-fold site of Sn, with 6 O at 2.01 Å.", "largest_force_eV_per_Å": 0.02, "triplet_above_the_closed_shell_at_this_structure_and_k_point_eV": 2.57, "nearest_and_most_shifted_atoms": {"columns": "atom, x, y and z (Å from the defect's middle), Bader charge (e), and initial-state shift (eV; O 1s and Sn 3d) from its own site in the perfect crystal, or for one of the defect's own atoms from its reference", "rows": ["Ga1 0.000 0.000 0.000 +2.02 –", "O2 -0.911 -0.907 1.548 -1.29 -0.74", "O3 0.911 0.906 -1.549 -1.29 -0.74", "O4 -0.910 -0.907 -1.549 -1.29 -0.74", "O5 0.911 0.907 1.549 -1.29 -0.74", "O6 -1.421 1.427 0.000 -1.28 -0.71", "O7 1.422 -1.427 0.000 -1.28 -0.71", "Sn8 0.000 0.000 3.144 +2.57 -0.44", "Sn9 0.001 -0.001 -3.146 +2.57 -0.44", "O10 1.475 3.327 0.000 -1.29 -0.36", "O11 -1.474 -3.327 -0.001 -1.29 -0.36", "O12 -3.331 -1.467 -0.001 -1.29 -0.35", "O13 3.332 1.466 0.000 -1.29 -0.35", "Sn14 -2.340 2.350 -1.581 +2.57 -0.34", "Sn15 -2.341 2.351 1.580 +2.57 -0.34", "Sn16 2.341 -2.351 1.580 +2.57 -0.34"]}, "primitive_cell_Å": ["0.0000 0.0000 3.2007", "4.7596 0.0000 0.0000", "0.0000 4.7596 0.0000"], "supercell_matrix": [[-2, 2, -1], [2, -1, -2], [-2, -2, 1]], "nearest_image_Å": 12.4}, "run_times": ["r²SCAN relaxation in VASP, with core levels and a triplet's single point (120 atoms): 623 s on 16 vCPUs (AMD EPYC).", "r²SCAN relaxation of the perfect cell in VASP, with core levels (120 atoms): 289 s on 16 vCPUs (AMD EPYC).", "r²SCAN single point in VASP, and its Bader charges in critic2, 2 runs (120 atoms): 287 to 354 s each on 16 vCPUs (AMD EPYC, Intel Xeon).", "r²SCAN single points without a core hole and with each, in VASP, from a semilocal warm-up, 3 runs (120 atoms): 501 to 583 s each on 16 vCPUs (AMD EPYC, Intel Xeon).", "HSE06 single point without a core hole, in VASP, from a semilocal warm-up, 2 runs (120 atoms): 809 to 820 s each on 16 vCPUs (AMD EPYC).", "HSE06 single point with a core hole, in VASP, from a semilocal warm-up, 4 runs (120 atoms): 551 to 1,139 s each on 16 vCPUs (AMD EPYC, Intel Xeon).", "PBEsol single points without a core hole and with each, in VASP, from a semilocal warm-up, 3 runs (120 atoms): 215 to 268 s each on 16 vCPUs (AMD EPYC).", "PBEsol single point without a core hole, in VASP, from a semilocal warm-up (120 atoms): 115 s on 16 vCPUs (AMD EPYC)."]}